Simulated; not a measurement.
{"formula": "CuAl", "space_group": "P2_13", "property": "optical response and colour of a metal", "method": {"name": "r²SCAN", "program": "dft", "known_error": "In our tests on 21 metals, its reflectance near 633 nm missed the measured one by 4 percentage points in the median, but by 19 to 28 in copper, TiN and AuAl₂, and in an earlier test by 38 in VN."}, "notes": ["The spectrum is that of independent particles, without local fields or spin–orbit coupling. The free electrons' damping isn't calculated, but taken as 0.1 eV. The transitions between bands are smeared by 0.1 eV, and their lifetimes, which would smooth peaks and dips, are left out.", "A reflectance is a flat surface's at normal incidence, and the colour is that of its mirror reflection in daylight. They and ε are means over polarisations. The film is free-standing and has that mean ε, and the sunlight is AM1.5G. The sphere is far smaller than the wavelength, and a value for a range is a mean over photon energy.", "r²SCAN puts the filled d bands of Cu too high, so any transitions from them begin too low, in a true metal by some tenths of an eV.", "The lowest plasmon is taken as the first energy at which ε₁ rises through zero with an ε₂ under 2, or under 5 if that zero is sharp. The strongest peak of energy loss can lie far higher. Over 8 eV ε₁ often grazes zero, so the plasmon can be many eV wide, and another zero could have counted. Its energy hasn't been tested against measurement."], "caution": "The crystal's structure or ground state is in some doubt; see the notes after the results.", "values": {"unscreened_plasma_energy_of_free_electrons_eV": 4.59, "lowest_plasmon_eV": 17.02, "interband_onset_eV": null, "reflectance_percent": {"450 nm": 75, "550 nm": 77, "633 nm": 76, "650 nm": 75}, "permittivity_at_633_nm": {"ε1": -25, "ε2": 53}, "interband_ε2": {"0.5 eV": 58, "0.75 eV": 39, "1 eV": 49, "1.25 eV": 82, "1.5 eV": 67, "2 eV": 49, "3 eV": 13, "5 eV": 5.2}, "plasmonic_quality_−ε1/ε2_at_633_nm": 0.47, "colour_CIELAB": {"L*": 90, "a*": -1, "b*": 1, "C*": 1}, "sunlight_absorbed_by_an_opaque_piece_percent": 27, "daylight_through_a_10_nm_film_percent": 9, "absorption_of_a_small_sphere_in_water_um2_per_um3": {"400 to 700 nm": 7.1, "700 to 1350 nm": 2.0}, "mean_interband_ε2_from_800_to_2500_nm": 58}, "structure": {"cell": {"a": 4.741}, "sites": [["Cu", "4a", 0.1007, 0.1007, 0.1007], ["Al", "4a", 0.4005, 0.4005, 0.4005]], "relaxed_in": "r²SCAN", "starting_structure": "a calculated one from the Alexandria database"}, "ground_state": {"method": "r²SCAN", "program": "dft", "energy_above_hull_meV_per_atom": 72, "magnetic_order": "none"}, "notes_on_the_results": {"notes": ["The mean ε₁ first rises through zero at 0.72 eV, but with an ε₂ of 46 that is too damped to count as a plasmon. The lowest zero that is sharp, or has little loss, is the plasmon at 17.02 eV.", "Up to 8 eV, the mean ε₂ of the transitions between bands has a local peak of 83 at 1.3 eV. It is already over 1 at 0.3 eV, the lowest energy that is looked at, so no onset is given. A clear window, in which it stays under 1 just above the plasmon, is looked for only where the plasmon lies under 5 eV.", "The absorption of a small sphere of it in water has no strong, clear peak between 0.5 and 5 eV, but rises to 102 μm² per μm³ by 5 eV. The sphere's plasmon needs ε₁ near −3.5 and a small ε₂.", "The remaining notes are on the crystal's structure and ground state.", "The crystal lies 72 meV per atom above another structure of this formula, a measured one (COD 9017528) in space group C2/m."]}, "run_times": {"this_property": ["r²SCAN single point with independent-particle optics (8 atoms, 9×9×9 k-mesh, 80 bands, k·p interpolation between the k-points): 34 s on 4 vCPUs (AMD EPYC)."]}}